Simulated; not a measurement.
{"guest": "I", "face": "IrAl(110)", "about": "I in place of Ir, from the face inwards. That bears on whether it gathers at the face of a growing film of IrAl, or is buried in it. The face was cut from the crystal with a = 3.01 Å, with Al and Ir outermost.", "method": "Plane-wave PAW DFT in VASP 6.6.1, with its usual datasets at 450 eV. rev-vdW-DF2 made the structures, from the proposals of the learned potential PET-MAD. RPBE, BEEF-vdW and r²SCAN+rVV10 are single points on those, with all lengths scaled to each one's own lattice. The face is an ideal one, in a small cell with no other defect, and energies are electronic unless they say otherwise. The slab is Al24Ir24, 10.8 Å thick with its lowest 16 atoms held, in a cell of 0.51 nm² by 24.1 Å. Its k-mesh is 3×3 for structures and 5×5 for energies, which are extrapolated from a Gaussian smearing of 0.2 eV, and have a dipole correction. The slab's runs have no spin, and each state was tested for a magnet from one start in rev-vdW-DF2. Against rev-vdW-DF2's, lengths are +0.8% in RPBE, +0.5% in BEEF-vdW, -0.5% in r²SCAN+rVV10. The guest is counted from HI less ½ H2, in the gas, and the atom that it replaces from solid Ir, which needn't be in equilibrium with this compound.", "search": "One Ir atom was replaced in each of 3 of its planes. At each site, PET-MAD relaxed 32 starts up to 1.5 Å off the site, and DFT the lowest one or two that stayed within 2.4 Å of it and left the other atoms on theirs. Any structure in which whole planes of the film had slid was set aside, even if lower, since these values are for the unfaulted film. The guest may be lower between the atoms, on top of the face, or where a neighbour has filled the site, none of which is sought here, and nor is any barrier.", "known_errors": ["Our check against measurements, mostly quoted ones, had only lone atoms in pure metals, with no halogen and only two on a lattice site. It added the interstitials' zero-point energies. For the deepest H's energy against the enthalpy of solution in the bulk, in 14 cases (H), rev-vdW-DF2 was off by a mean 0.11 eV (24% of their mean size), and by 21% in the changes between them, which met our mark. The first figure is 42% in RPBE, 52% in BEEF-vdW and 23% in r²SCAN+rVV10. For the face's state against the deepest, beside the enthalpy of segregation, in 15 cases (C, S, Si and H), rev-vdW-DF2 was off by a mean 0.29 eV (23% of their mean size), and by 56% in the changes between them, which missed our mark. The first figure is 25% in RPBE, 25% in BEEF-vdW and 30% in r²SCAN+rVV10. Those on a lattice site were off by 0.70 eV (50%) and 0.75 eV (79%), against measurements that we had marked beforehand as weak.", "In random samples, the differences between a case's states and tops moved by a mean 0.01 eV (1% of their mean size) and at most 0.10 eV, in 174 cases, with two more k-points each way in rev-vdW-DF2. Lone atoms' formation energies then moved by a mean 0.01 eV (1% of their mean size) and at most 0.14 eV, in 171 cases. The Bader charges' grid wasn't tested.", "Our DFT code, a second code with its own datasets, differed on the energies between states and tops by a mean 0.02 eV (1% of their mean size) and at most 0.14 eV, in 122 cases, and in r²SCAN+rVV10 by a mean 0.02 eV (1% of their mean size) and at most 0.15 eV, in 122 cases. It didn't repeat the formation energies.", "On lattice sites, a larger slab moved those differences in rev-vdW-DF2 by a mean 0.11 eV (13% of their mean size) and at most 0.53 eV, in 18 cases, and the formation energies by a mean 0.09 eV (5% of their mean size) and at most 0.59 eV, in 20 cases.", "Between the atoms, a larger slab moved those differences in rev-vdW-DF2 by a mean 0.08 eV (4% of their mean size) and at most 0.37 eV, in 9 cases, and the formation energies by a mean 0.05 eV (4% of their mean size) and at most 0.20 eV, in 9 cases.", "With three times the starts, on the same potential, 1 of 119 states and 1 of 15 tops were new or over 0.05 eV lower."], "sites": [{"site_under_the_outermost_atoms_Å": 0.3, "outcome": "No minimum was found with the guest on that site. DFT's starts ended 2 with the guest over 2.4 Å from the site."}, {"site_under_the_outermost_atoms_Å": 2.3, "the_guest_lies": "in the site", "formation_energy_eV": {"rev-vdW-DF2": 5.19, "RPBE": 5.94, "BEEF-vdW": 5.68, "r²SCAN+rVV10": 6.1, "range": "0.91 eV, 16% of their mean size", "signs": "agree"}, "energy_over_that_at_4.4_Å_eV": {"rev-vdW-DF2": -1.51, "RPBE": -1.36, "BEEF-vdW": -1.4, "r²SCAN+rVV10": -1.64, "range": "0.28 eV, 19% of their mean size", "signs": "agree"}, "in_rev-vdW-DF2": {"move_off_the_site_Å": 0.6, "height_over_the_clean_face's_outermost_atoms_Å": -1.74, "nearest_neighbours_Å": {"Ir": [2.67, 2.67, 2.95, 2.98], "Al": [2.8, 2.8, 2.81, 2.81, 2.91, 2.91, 3.04, 3.05]}, "bader_charge_e": -0.35, "largest_move_of_a_film_atom_Å": 0.64, "it_and_its_neighbours_Å": "I 0.00 0.00 -1.74; Ir 1.23 1.76 -0.16; Ir -1.25 -1.74 -0.16; Al -0.04 -2.76 -2.21; Al 2.59 0.96 -2.22; Al -2.61 -0.93 -2.21; Al 0.01 2.77 -2.22; Al 1.42 -1.01 0.59; Al -1.44 1.01 0.58; Ir 2.37 -1.67 -2.29; Ir -2.39 1.69 -2.29; Al 1.20 -0.84 -4.40; Al -1.22 0.86 -4.40"}}, {"site_under_the_outermost_atoms_Å": 4.4, "the_guest_lies": "in the site", "formation_energy_eV": {"rev-vdW-DF2": 6.7, "RPBE": 7.3, "BEEF-vdW": 7.08, "r²SCAN+rVV10": 7.74, "range": "1.04 eV, 14% of their mean size", "signs": "agree"}, "in_rev-vdW-DF2": {"move_off_the_site_Å": 0.26, "height_over_the_clean_face's_outermost_atoms_Å": -4.17, "nearest_neighbours_Å": {"Al": [2.78, 2.78, 2.78, 2.78, 2.79, 2.79, 2.89, 2.89], "Ir": [2.86, 2.86, 2.92, 2.92, 3.17, 3.17]}, "bader_charge_e": -0.48, "largest_move_of_a_film_atom_Å": 0.36, "it_and_its_neighbours_Å": "I 0.00 0.00 -4.17; Al -0.03 -2.78 -4.34; Al 2.61 0.96 -4.34; Al -2.61 -0.95 -4.34; Al 0.03 2.78 -4.34; Al 1.32 -0.93 -1.90; Al -1.32 0.93 -1.90; Ir 1.22 1.73 -2.25; Ir -1.22 -1.73 -2.25; Al 1.26 -0.89 -6.61; Al -1.26 0.89 -6.61; Ir 2.38 -1.68 -4.35; Ir -2.38 1.68 -4.35; Ir -1.24 -1.75 -6.50; Ir 1.24 1.75 -6.50"}}], "run_times": ["rev-vdW-DF2 single points on a crystal at several volumes in VASP, 2 runs (1 to 2 atoms): 359 to 395 s each on 16 vCPUs (AMD EPYC).", "RPBE single points on a crystal at several volumes in VASP, 2 runs (1 to 2 atoms): 24 to 35 s each on 16 vCPUs (AMD EPYC).", "BEEF-vdW single points on a crystal at several volumes in VASP, 2 runs (1 to 2 atoms): 226 to 438 s each on 16 vCPUs (AMD EPYC, Intel Xeon).", "r²SCAN+rVV10 single points on a crystal at several volumes in VASP, 2 runs (1 to 2 atoms): 80 to 107 s each on 16 vCPUs (AMD EPYC).", "a search with the learned potential PET-MAD, 4 runs (48 atoms): 37 to 58 s each on 16 vCPUs (AMD EPYC).", "rev-vdW-DF2 relaxation of a slab in VASP, with the learned potential PET-MAD choosing the steps, 6 runs (48 atoms): 265 to 819 s each on 16 vCPUs (AMD EPYC, Intel Xeon).", "rev-vdW-DF2 single point on a slab in VASP, with Bader's charges by critic2, 3 runs (48 atoms): 240 to 466 s each on 16 vCPUs (AMD EPYC).", "RPBE, BEEF-vdW and r²SCAN+rVV10 single points on a slab in VASP, 3 runs (48 atoms): 1,506 to 2,331 s each on 16 vCPUs (AMD EPYC, Intel Xeon).", "rev-vdW-DF2 test for spin in VASP, 3 runs (48 atoms): 625 to 737 s each on 16 vCPUs (AMD EPYC).", "rev-vdW-DF2 relaxation of a molecule, and its single points in four functionals, in VASP, 2 runs (2 atoms): 132 to 291 s each on 16 vCPUs (AMD EPYC, Intel Xeon)."]}